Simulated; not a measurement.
{"formula": "CrPt5Sb", "space_group": "P4/mmm", "property": "electric field gradients and quadrupole couplings", "method": {"name": "r²SCAN", "program": "dft", "known_error": "These runs use the DFT code's usual PAW data, as the ground state did."}, "notes": ["The gradients are for atoms at rest. Vzz is the tensor's principal value of largest size. A coupling is the size of eQVzz/h, for the isotope's tabulated quadrupole moment Q (Stone, IAEA, INDC(NDS)-0833, 2021). A site's number counts its element's sites in the structure's order.", "Spin–orbit coupling is left out, which can move the gradients at and beside Pt and Sb. In our tests it moved some heavy elements' by next to nothing, and Bi's in Bi₂Se₃ by over half.", "The gradients are those of the magnetic state, whose order, uneven filling of the orbitals or slight distortion can give a site a gradient or an asymmetry that the structure's symmetry forbids. Where it makes a site's atoms differ, the largest is given. An NQR line leaves out the hyperfine field of that order, which would split it.", "The remaining notes are on the crystal's structure and ground state.", "r²SCAN can give a metal moments that are too large, or that the real one lacks, and can choose the wrong order."], "caution": "Some of these results are doubtful; see the notes after them.", "values": {"sites": {"Cr": {"Vzz_1e21_V_per_m2": -0.62, "asymmetry": 0.0, "isotope": "53Cr", "quadrupole_coupling_size_MHz": 2.24, "highest_NQR_line_MHz": 1.12}, "Pt1": {"Vzz_1e21_V_per_m2": -8.48, "asymmetry": 0.0, "Vzz_axis": "along c"}, "Pt2": {"Vzz_1e21_V_per_m2": 11.0, "asymmetry": 0.39, "Vzz_axis": "along c"}, "Sb": {"Vzz_1e21_V_per_m2": -4.22, "asymmetry": 0.0, "isotope": "121Sb", "quadrupole_coupling_size_MHz": 55.4, "highest_NQR_line_MHz": 16.6}}}, "structure": {"cell": {"a": 3.921, "c": 7.638}, "sites": [["Cr", "1a", 0, 0, 0], ["Pt", "1c", 0.5, 0.5, 0], ["Pt", "4i", 0, 0.5, 0.2569], ["Sb", "1d", 0.5, 0.5, 0.5]], "relaxed_in": "r²SCAN", "starting_structure": "a calculated one from the Alexandria database"}, "ground_state": {"method": "r²SCAN", "program": "dft", "energy_above_hull_meV_per_atom": 0, "magnetic_order": "ferromagnetic"}, "notes_on_the_results": {"notes": ["By Löwdin's projections in the DFT code, Pt1's d orbitals hold 9.03 electrons, and dxy + dx²−y² − (dxz + dyz)/2 − dz² is 0.00, with z along the axis of Vzz; Pt2's d orbitals hold 9.04 electrons, and dxy + dx²−y² − (dxz + dyz)/2 − dz² is −0.03, with z along the axis of Vzz. These counts move charge from anions to cations, so they compare only between sites with like neighbours, and to about 0.03 electron. A positive imbalance makes Vzz more positive, but uneven p orbitals, which aren't counted, often outweigh it.", "The gradient at Pt1 and Pt2 is what is left of large parts that cancel.", "At Cr and Sb, a coarser mesh of k-points may change the gradient by up to a quarter, or by 0.04 × 10²¹ V/m² where it is small.", "We haven't compared a gradient at Pt1 and Pt2 with measurement, so the known error doesn't cover it."]}, "run_times": {"this_property": ["r²SCAN single point with electric field gradients (7 atoms, 3,388 k-points, spin-polarised): 42 s on 16 vCPUs (Intel Xeon).", "r²SCAN single point with electric field gradients on a coarser k-mesh as a check (7 atoms, 1,536 k-points, spin-polarised): 92 s on 4 vCPUs (Intel Xeon).", "r²SCAN single point (7 atoms, 784 k-points, spin-polarised): 67 s on 4 vCPUs (AMD EPYC).", "Together these used 22 vCPU-minutes."]}}